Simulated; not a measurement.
{"formula": "SrZrO3", "space_group": "Pm-3m", "property": "elastic stiffness", "method": {"name": "r²SCAN, from the stresses under strains of about 1% with the atoms relaxed, at 0 K", "program": "dft", "known_error": "In our tests of r²SCAN on semiconductors and insulators without moments, the bulk modulus was typically 6% from the measured one (167 crystals), and the shear modulus 4%, mostly too high (57)."}, "notes": ["The constants are the independent ones, in Voigt's notation.", "The first three moduli are a polycrystal's, as Hill's means of Reuss's and Voigt's bounds, and they give the sound speeds and the Debye temperature. The hydrostatic bulk modulus is a single crystal's, in the limit of zero pressure. The minimum conductivity is Cahill's estimate of what vibrations alone would carry in the same solid fully disordered, at high temperature, and isn't the crystal's.", "An elastically stable crystal can still have unstable vibrations.", "The remaining notes are on the crystal's structure and ground state.", "The gap in r²SCAN is typically 20 to 30% too narrow, by our tests."], "values": {"bulk_modulus_GPa": 167, "shear_modulus_GPa": 97.6, "young_modulus_GPa": 245, "poisson_ratio": 0.25, "elastically_stable": true, "elastic_constants_GPa": {"C11": 342, "C12": 78.6, "C44": 79.7}, "density_g_per_cm3": 5.28, "hydrostatic_bulk_modulus_GPa": 167, "bulk_modulus_bounds_GPa": [167, 167], "shear_modulus_bounds_GPa": [94.7, 101], "universal_anisotropy_index": 0.31, "bulk_over_shear_modulus": 1.71, "young_moduli_along_x_y_z_GPa": [313, 313, 313], "linear_compressibilities_along_x_y_z_per_TPa": [2.0, 2.0, 2.0], "longitudinal_sound_speed_km_per_s": 7.5, "transverse_sound_speed_km_per_s": 4.3, "mean_sound_speed_km_per_s": 4.78, "debye_temperature_K": 586, "minimum_lattice_thermal_conductivity_W_per_m_K": 1.5}, "measured": ["Measured on SrZrO3 (Pnma): Poisson's ratio 0.25.", "Measured on SrZrO3 (perovskite, Pnma): Young's modulus 169.5 GPa (ceramic, pressureless sintered, nanoindentation).", "Measured on SrZrO3 (perovskite, Pnma): Young's modulus 170 GPa.", "Measured on SrZrO3 (Pnma): bulk modulus 157 GPa (powder, quoted from McKnight et al. and Knight and Bull).", "Measured: density 5.48 g/cm³ (cubic, theoretical density).", "Measured: density 5.48 g/cm³ (cubic, theoretical (X-ray) density).", "Measured: density 5.48 g/cm³ (cubic perovskite, pycnometry)."], "structure": {"cell": {"a": 4.147}, "sites": [["Sr", "1a", 0, 0, 0], ["Zr", "1b", 0.5, 0.5, 0.5], ["O", "3c", 0, 0.5, 0.5]], "relaxed_in": "r²SCAN", "starting_structure": "a calculated one from the Materials Project"}, "ground_state": {"method": "r²SCAN", "program": "dft", "energy_above_hull_meV_per_atom": 51, "magnetic_order": "none"}, "notes_on_the_results": {"notes": ["The remaining notes are on the crystal's structure and ground state.", "The crystal lies 51 meV per atom above another structure of this formula, a measured one (COD 1528398) in space group Pnma."]}, "run_times": {"this_property": ["r²SCAN relaxation in a fixed cell for the elastic constants, 2 runs (5 atoms, 256 k-points, 1 step): 3 to 4 s each on 4 vCPUs (AMD EPYC)."]}}